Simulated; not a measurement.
{"property": "capture of carriers at a defect's level", "host": "wurtzite AlN", "formula": "AlN", "space_group": "P6_3mc", "defect": "O on a site of N next to S on a site of N", "symbol": "O_N–S_N", "level": "(+2/+1)", "method": "Every value is calculated by DFT, and not measured, in our plane-wave PAW DFT code. Each is under its method's name: the screened hybrid HSE06; DD-r²SCAN, which is r²SCAN with a share of 1/ε∞ = 0.236 of unscreened exact exchange; the middle-range hybrid HISS; or plain r²SCAN, whose gap is too narrow. The cell has 160 sites, on r²SCAN's lattice, with one mean-value k-point and smooth cutoffs centred on 510 eV (HSE06 and HISS) and 540 eV (DD-r²SCAN and r²SCAN). Each charge's start came from a search of many sites, shapes and spins in r²SCAN and HSE06, on an earlier build. HSE06 relaxed those starts. To find two states that a downhill path joins, one charge's structure is then given the other charge and relaxed. Each method relaxed both states at those spins, and followed each along the line through the minima, with closed shells kept unpolarised. Lower electronic states were searched for at both minima's structures, and not at the other points. The points take a looser SCF tolerance than the default, which moved a test's energy by under 0.2 meV. Where the carrier leaves its orbital on the defect, the difference of the two curves is extended as a straight line. Levels have Kumagai and Oba's correction (Phys. Rev. B 89, 195205), and count from that method's own band edges. The ions beyond the cell are added, as a second vibration that a point charge displaces, to the relaxation energies, Huang–Rhys factors, light, barriers and cross-sections. Cross-sections follow Alkauskas, Yan and Van de Walle (Phys. Rev. B 90, 075202), on each method's anharmonic curves. All take HSE06's electron–phonon coupling with the bands within 26 meV of the edge, uncorrected for the cell's charge, and a point charge's Sommerfeld factor at HSE06's harmonic mean mass. That analysis is by our own code. There is no spin–orbit coupling, dispersion term, vibrational entropy or narrowing of the gap by vibrations.", "lab_check": {"result": "This kind missed most of the marks that were set before it was compared with measurements. Only its levels passed. The figures are HSE06's, mostly for Si, Ge and GaN, and no gate oxide or silicon nitride was checked.", "levels": "Passed in HSE06 and DD-r²SCAN, and missed in the other two. 55 of 57 were found, and missed by 0.13 eV on average (10% of the gap), and by up to 0.67. DD-r²SCAN's missed by 0.13, HISS's by 0.18 and r²SCAN's by 0.28. Differences within a host missed by 0.14 eV, which is 90% of their mean size, though those over 0.2 eV had the right sign in 93% of pairs. The only three in oxides (Ga₂O₃ and ZnO) were all about 0.4 eV too shallow (34 to 71% of their depth). HSE06's gaps of GaN and AlN are 8% too narrow, and the other hybrids' 5 to 16% too wide. Oxides' gaps may be further off.", "relaxation_energies": "Missed. 20 were too large by 0.17 eV on average (53% of the measured mean), as an offset and not a factor, and the other hybrids' were larger still. In GaN about 0.07 eV of that comes from how the measured ones are defined. Changes within a host were good to 28%, and those over 0.1 eV had the right sign in 96% of pairs. Ten phonon energies were 37% too low, largely as they leave out the ions beyond the cell.", "light": "Missed. All 16 energies were too low, by 0.45 eV on average (17%; DD-r²SCAN's missed by 12% and HISS's by 11%) and by up to 1.3 in ZnO, though changes over 0.2 eV within a host all had the right sign. Ten widths in GaN were within 11% on average, but their order was unreliable.", "cross_sections": "Missed badly. 30 of 44 got a value. The 16 that release under three times their relaxation energy were off by a median factor of 10, and by up to 10⁵. The other 14 were off by a median factor of about 6,000, and by up to 10¹⁰ or more, nearly all too low, as were all 7 at attractive centres.", "barriers": "Missed. The cross-sections' own had a value for only 11, which missed by 0.02 eV on average, or as much as their size. Of the 16 classical barriers on the curves, 8 were under 0.1 eV, and the rest were 0.12 to 2.3 eV. So a high barrier or a small cross-section here doesn't show that the real capture is slow."}, "known_error": "A random sample, of 69 levels of 25 defects, was repeated in HSE06 in a cell about twice as large, at one k-point. In gaps over 2 eV the levels moved by 0.3% of the gap on average, the relaxation energies by 1.5% of their mean and the barriers by 5% of theirs. In narrower gaps those were 1.3%, 7% and 27%, the last mostly in a few cases. Cross-sections typically moved under twofold, but at worst by over 10⁵ (in Ge). By the later, fuller set of those repeats, about one in nine distances between the minima, and one in seven Huang–Rhys factors, moved by 10% or more. Searching 26 crossings in all coordinates changed their barriers by about 20% of their mean, and lowered 5 by over 0.1 eV. In a small cell, VASP's HSE06 repeated 172 sums of the two relaxation energies to 0.3% of their mean in the wider gaps, and to 0.5% in the narrower. In one more it ended in another electronic state, and was 55% higher. A barrier that rests on an extended curve is rough. Searching 61 defects again, with three times the random moves, found a lower state at 7 of their 183 stable charges (4%).", "definitions": "Q is the mass-weighted distance along the straight line from the higher charge's minimum (x = 0) to the lower's (x = 1). A charge's relaxation energy is its energy at the other's structure above its own minimum. Its phonon energy is from the cell's curvature along Q about that minimum, and its Huang–Rhys factor counts the phonons in its relaxation. A barrier on the curves is the least classical energy at which the two states meet, with the carrier at its band's edge. Tunnelling or a crossing off the line can make a real activation energy far lower, and a repulsive centre's field adds to it. Marcus's is (released − λ)²/4λ, for the mean relaxation energy λ, where the two are within twofold. A capture is inverted if it releases more than the final charge's relaxation energy. Light's energies are vertical ones, between the level and that band's edge. They're given where they lie in the gap and both charges keep the carrier on the defect, and don't show that it glows. A width is at half height, for a Gaussian. It takes one vibration along the line for all those in the cell, and so is narrower than they would give wherever soft and stiff ones both take part. A cross-section is for direct capture by many phonons alone, into one final structure, and is the coefficient over √(3kT/m), with the density-of-states mass. It leaves out capture through excited or hydrogen-like states, other vibrations, Auger capture and light, so a real one can be far larger. The carrier is taken to be in its band, though many oxides trap holes by themselves. A host's atom between the sites, with an empty site beside it, has sometimes just swung aside by about 1 Å, with its bonds whole. A small v is a vacancy.", "notes_with_values_in_HSE06_unless_they_name_another_method": ["Some of these results are doubtful; see the notes after them."], "band_gap_eV": {"HSE06": 5.59, "DD-r²SCAN": 6.65, "HISS": 6.62, "r²SCAN": 4.91}, "level_above_valence_band_eV": {"HSE06": 4.75, "DD-r²SCAN": 5.27, "HISS": 5.36, "r²SCAN": 4.14}, "distance_between_the_minima_u½Å": {"HSE06": 2.03, "DD-r²SCAN": 2.06, "HISS": 2.06, "r²SCAN": 2.05}, "longest_move_of_an_atom_Å": {"HSE06": 0.24, "DD-r²SCAN": 0.24, "HISS": 0.25, "r²SCAN": 0.23}, "part_of_each_relaxation_energy_from_ions_beyond_the_cell_eV": 0.2, "states": [{"charge": 2, "net_spin_μB": 0, "structure_in_HSE06": "One O lies on a 4-fold site of N, with 4 Al at 1.89 to 1.97 Å. One S lies on a 4-fold site of N, with 4 Al at 2.21 to 2.26 Å. Those two atoms are 3.06 Å apart.", "relaxation_energy_eV": {"HSE06": 1.57, "DD-r²SCAN": 1.71, "HISS": 1.75, "r²SCAN": 1.59}, "phonon_energy_meV": {"HSE06": 53, "DD-r²SCAN": 55, "HISS": 56, "r²SCAN": 53}, "Huang_Rhys_factor": {"HSE06": 28.0, "DD-r²SCAN": 29.0, "HISS": 30.0, "r²SCAN": 28.0}}, {"charge": 1, "net_spin_μB": 1, "structure_in_HSE06": "One O lies 0.30 Å from a 4-fold site of N, with 4 Al at 1.80 to 2.06 Å. One S lies on a 4-fold site of N, with 4 Al at 2.22 to 2.26 Å. Those two atoms are 3.10 Å apart.", "relaxation_is_a_rough_one_from_an_extended_curve_in": "HSE06, DD-r²SCAN, HISS and r²SCAN", "relaxation_energy_eV": {"HSE06": 0.88, "DD-r²SCAN": 1.19, "HISS": 1.18, "r²SCAN": 1.23}, "phonon_energy_meV": {"HSE06": 49, "DD-r²SCAN": 53, "HISS": 53, "r²SCAN": 49}, "Huang_Rhys_factor": {"HSE06": 16.0, "DD-r²SCAN": 21.0, "HISS": 20.0, "r²SCAN": 23.0}}], "electron_capture": {"reaction": "O_N–S_N(+2) + e⁻ → O_N–S_N(+1)", "centre": "attractive", "energy_released_eV": {"HSE06": 0.84, "DD-r²SCAN": 1.37, "HISS": 1.26, "r²SCAN": 0.76}, "barrier_rests_on_an_extended_curve_in": "HSE06, DD-r²SCAN, HISS and r²SCAN", "barrier_on_the_curves_eV": {"HSE06": 0.0, "DD-r²SCAN": 0.01, "HISS": 0.0, "r²SCAN": 0.05}, "Marcus's_barrier_eV": {"HSE06": 0.03, "DD-r²SCAN": 0.0, "HISS": 0.01, "r²SCAN": 0.07}, "absorbed_light_that_frees_the_carrier_eV": {"HSE06": 2.41, "DD-r²SCAN": 3.09, "HISS": 3.01, "r²SCAN": 2.35}, "doubts_on_the_cross_section": "A value over 1.4e-13 cm² passes what s-wave scattering allows at 300 K, so it only shows that the capture is very fast.", "direct_multiphonon_cross_section_at_300_K_cm²": {"HSE06": 7.9e-12, "DD-r²SCAN": 5.6e-12, "HISS": 6.8e-12, "r²SCAN": 1.2e-12}, "its_range_among_the_hybrids_in_decades": 0.1, "in_HSE06": {"coupling_eV_per_u½Å": 0.25, "coupling_taken_at": "O_N–S_N(+1)", "Sommerfeld_factor_at_300_K": 22.0, "coefficient_at_300_K_cm³_per_s": 0.00017, "cross_section_cm²": {"150 K": 1.7e-11, "450 K": 4.8e-12}, "its_activation_energy_near_300_K_eV": -0.03}}, "hole_capture": {"reaction": "O_N–S_N(+1) + h⁺ → O_N–S_N(+2)", "centre": "repulsive", "energy_released_eV": {"HSE06": 4.75, "DD-r²SCAN": 5.27, "HISS": 5.36, "r²SCAN": 4.14}, "Marcus's_barrier_eV": {"HSE06": "over 2.5", "DD-r²SCAN": "over 2.5", "HISS": "over 2.5", "r²SCAN": 1.33}, "emitted_light_eV": {"HSE06": 3.18, "DD-r²SCAN": 3.56, "HISS": 3.61, "r²SCAN": 2.56}, "its_width_at_0_K_eV": {"HSE06": 0.74, "DD-r²SCAN": 0.77, "HISS": 0.78, "r²SCAN": 0.74}, "doubts_on_the_cross_section": "In HSE06 the capture releases over three times its relaxation energy, where one vibration gives far too little, and other routes usually take over.", "direct_multiphonon_cross_section_at_300_K_cm²": {"HSE06": "under 1e-24", "DD-r²SCAN": "under 1e-24", "HISS": "under 1e-24", "r²SCAN": "under 1e-24"}, "in_HSE06": {"coupling_eV_per_u½Å": 0.017, "coupling_taken_at": "O_N–S_N(+1)", "Sommerfeld_factor_at_300_K": 0.0011}}, "agreement_between_methods": {"the_level_lies": {"in the gap's upper half": "HSE06, DD-r²SCAN, HISS and r²SCAN"}, "the_lower_barrier_on_the_curves_is": {"the electron's": "HSE06, DD-r²SCAN, HISS and r²SCAN"}, "the_electron's_capture_is": {"not inverted": "HSE06 and r²SCAN", "inverted": "DD-r²SCAN and HISS"}, "the_hole's_capture_is": {"inverted": "HSE06, DD-r²SCAN, HISS and r²SCAN"}, "range_of_λ_among_the_hybrids_as_percent_of_its_mean": 17}, "atoms_in_HSE06": {"orbital_that_takes_the_carrier": "By Löwdin's projections at x = 0.5 and one k-point, which can make like atoms differ, it has 18% on Al4 (mostly p), 17% on Al3 (mostly p) and 10% on O1 (mostly s), and 7% on the half of the atoms that is furthest from the defect.", "columns": "atom | place at x = 0, in Å from the defect's middle | move to x = 1, in Å | moments at x = 0 and 1, in μB | Bader charges likewise", "nearest_atoms": ["O1 | 0.00 0.90 -1.24 | 0.01 -0.16 -0.17 | 0.00 0.10 | -1.79 -1.85", "S1 | 0.00 -0.90 1.24 | 0.00 0.03 -0.01 | 0.00 0.01 | -1.70 -1.72", "Al1 | 0.00 -0.98 -1.02 | 0.00 -0.04 0.00 | 0.00 0.01 | 2.49 2.49", "Al2 | 0.00 0.92 -3.20 | 0.00 -0.05 -0.05 | 0.00 0.01 | 2.49 2.50", "Al3 | 1.61 1.80 -0.55 | -0.14 0.03 0.06 | 0.00 0.18 | 2.49 2.26", "Al4 | -1.61 1.80 -0.55 | 0.14 0.03 0.07 | 0.00 0.18 | 2.49 2.24", "Al5 | 0.00 1.15 2.06 | 0.00 0.05 -0.04 | 0.00 0.06 | 2.46 2.46", "Al6 | 1.79 -1.96 2.03 | -0.01 0.01 0.00 | 0.00 0.00 | 2.46 2.46", "Al7 | -1.79 -1.96 2.03 | 0.01 0.01 0.00 | 0.00 0.00 | 2.46 2.46", "N1 | 3.08 0.85 -1.14 | -0.06 0.03 0.03 | 0.00 0.00 | -2.48 -2.47", "N2 | -3.09 0.85 -1.14 | 0.06 0.03 0.03 | 0.00 0.00 | -2.48 -2.47", "N3 | 1.56 1.81 1.33 | 0.07 0.02 0.09 | 0.00 0.06 | -2.47 -2.52", "N4 | -1.56 1.81 1.33 | -0.07 0.02 0.10 | 0.00 0.07 | -2.47 -2.52"]}, "curves_in_HSE06": {"columns": "x | Q in u½Å | the cell's energy in eV above its own minimum, of O_N–S_N(+2) | of O_N–S_N(+1). Brackets mark a point that the curve leaves out, as one charge's electrons are changing their state there or before it, and a dash one that wasn't obtained.", "points": ["-1.38 | -2.80 | 2.597 | (3.196)", "-1.01 | -2.05 | 1.398 | (2.030)", "-0.66 | -1.34 | 0.599 | (1.248)", "-0.32 | -0.65 | 0.140 | (0.779)", "0.00 | 0.00 | 0.000 | (0.563)", "0.25 | 0.51 | 0.086 | 0.432", "0.50 | 1.01 | 0.345 | 0.241", "0.75 | 1.52 | 0.773 | 0.069", "1.00 | 2.03 | 1.369 | 0.000", "1.37 | 2.77 | 2.529 | 0.172", "1.68 | 3.40 | 3.770 | 0.612", "2.01 | 4.08 | 5.344 | 1.404", "2.37 | 4.80 | 7.229 | 2.600"]}, "host_crystal": {"primitive_cell_Å": ["3.1071 0.0000 0.0000", "-1.5536 2.6908 0.0000", "0.0000 0.0000 4.9789"], "supercell_matrix": [[-4, 0, 0], [1, -2, 2], [2, 5, 0]], "nearest_image_Å": 12.4, "means_over_directions_in_r²SCAN": {"optical_permittivity": 4.24, "static_permittivity": 8.23, "mean_longitudinal_optical_phonon_meV": 113}, "masses_of_one_band_and_valley_in_HSE06": {"electron": {"density_of_states": 0.3, "harmonic_mean": 0.3}, "hole": {"density_of_states": 1.6, "harmonic_mean": 0.64}}}, "notes_on_the_results": {"notes_with_values_in_HSE06_unless_they_name_another_method": ["This O_N–S_N(+1) lies 0.44 eV above the lowest that was found at that charge, and so is metastable. The level between the two charges' lowest states is at 4.31 eV from the valence band's edge.", "O_N–S_N(+1) is never the lowest charge (a negative U), by at least 0.02 eV: +2 and 0 are equal at 4.29 eV from the valence band's edge.", "In the search for starts this pair at +2 lay above its separated parts at every Fermi level, so there it isn't bound, and would last only while they can't move."]}, "run_times": ["HSE06 relaxation and search for lower electronic states in our DFT code, 4 runs (160 atoms): 21 to 25 s each on one H100.", "HSE06 in our DFT code: both charges' relaxations, the points of both curves, and the searches for lower electronic states (160 atoms): 144 s on one H100.", "HSE06 relaxation of the perfect supercell, and band edges in the primitive cell, in our DFT code (160 atoms): 10 s on one H200.", "HSE06 electron–phonon couplings with the band edges in our DFT code (160 atoms): 85 s on one H100.", "DD-r²SCAN in our DFT code: both charges' relaxations, the points of both curves, and the searches for lower electronic states (160 atoms): 163 s on one H100.", "DD-r²SCAN relaxation of the perfect supercell, and band edges in the primitive cell, in our DFT code (160 atoms): 15 s on one H200.", "HISS in our DFT code: both charges' relaxations, the points of both curves, and the searches for lower electronic states (160 atoms): 186 s on one H100.", "HISS relaxation of the perfect supercell, and band edges in the primitive cell, in our DFT code (160 atoms): 26 s on one H200.", "r²SCAN in our DFT code: both charges' relaxations, the points of both curves, and the searches for lower electronic states (160 atoms): 582 s on 32 vCPUs (Intel Xeon 6975P-C).", "r²SCAN relaxation of the perfect supercell, and band edges in the primitive cell, in our DFT code (160 atoms): 20 s on one H200."]}